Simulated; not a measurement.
{"formula": "CaAgF6", "space_group": "P-1", "property": "refractive index and optical absorption", "method": {"name": "r²SCAN by independent particles, moved to HSE06's gap, without excitons, local fields, phonons or spin–orbit coupling", "program": "dft", "known_error": "We have no test on magnets, and in our tests on 54 other crystals with direct gaps over 1.2 eV, it missed the refractive index measured below the gap by 3% on average."}, "notes": ["The onsets share the error of HSE06's gap. We have no test on such magnets, and in our tests on 44 magnetic insulators of 3d metals HSE06 missed the measured gap by 0.7 eV on average.", "The remaining notes are on the crystal's structure and ground state.", "r²SCAN can choose the wrong magnetic order, or give one to a crystal that really has none."], "caution": "Some of these results are doubtful; see the notes after them.", "structure": {"cell": {"a": 4.275, "b": 5.559, "c": 5.258, "alpha": 97.32, "beta": 101.73, "gamma": 111.82}, "sites": [["Ag", "1a", 0, 0, 0], ["Ca", "1g", 0, 0.5, 0.5], ["F", "2i", 0.2595, 0.9462, 0.7589], ["F", "2i", 0.0771, 0.7378, 0.1805], ["F", "2i", 0.38, 0.3412, 0.2926]], "relaxed_in": "r²SCAN", "starting_structure": "a calculated one from the Alexandria database"}, "values": {"refractive_index_at_long_wavelengths": 2.09, "electronic_permittivity": 4.35, "refractive_index_at_589_nm": 3.01, "refractive_index_at_589_nm_by_polarisation": {"at 33° from b": 1.93, "at 42° from c": 1.97, "at 56° from c": 4.43}, "birefringence_at_long_wavelengths": 0.72, "birefringence_at_589_nm": 2.507, "abbe_number": null, "onset_of_direct_absorption_at_1_per_μm_eV": 2.29, "onset_above_band_gap_eV": 0.08, "onset_of_direct_absorption_at_10_per_μm_eV": 2.29, "direct_absorption_at_589_nm_per_μm": 0, "efficiency_of_an_ideal_solar_cell_0.5_μm_thick_by_direct_absorption_percent": 12.0}, "ground_state": {"method": "r²SCAN", "program": "dft", "energy_above_hull_meV_per_atom": 37, "magnetic_order": "antiferromagnetic"}, "notes_on_the_results": {"notes": ["Every transition is moved up by 1.30 eV, which makes the least direct gap 2.29 eV, as in HSE06. The band gap in HSE06 is 2.20 eV, and without phonons nothing is absorbed between the two.", "The transition across r²SCAN's least direct gap is weak: its Kane energy 2|p|²/m is 0.21 eV, as a mean over polarisations. No transition at that point up to 3.0 eV higher has a mean Kane energy of 1 eV. But absorption is strong just above that gap, so the transition across the least direct gap doesn't describe the edge.", "Some polarisation reaches 1 per μm at 2.29 eV, but from 2.92 to 3.24 eV none does, and only at 3.29 eV do they all. The first polarisation lies at 57° from c and the last at 16° from a, 89° apart. In between, the strongest absorption falls back to 0.00 per μm, at 3.09 eV.", "Up to 9 eV, the mean ε₂, smoothed by 0.1 eV, has peaks of 13 at 2.3 eV, 5.3 at 3.5 eV and 8.0 at 6.0 eV.", "The mean index doesn't rise from 656 nm to 486, where it is 2.56 and 0.36, so it has no Abbe number.", "Sunlight (AM1.5G) offers 10.6 mA/cm² above the band gap of 2.20 eV, of which a film 500 nm thick on a mirror, with no reflection at its front, absorbs 6.9 by direct transitions. With only the radiative loss of a perfect absorber with that gap, a film's efficiency would be 12.0%. That is as uncertain as the absorption near the edge.", "The shift exceeds the gap that it corrects, so the strength of the absorption near the edge is uncertain. Where that absorption is strong, the index is uncertain too, even at long wavelengths. In a magnet one shift for all transitions is crude, and those within an ion's own shell, which colour many such crystals, are missing.", "A weaker band lies below the main absorption, and the onset at 1 per μm may be either's.", "The remaining notes are on the crystal's structure and ground state.", "The crystal's relaxation moved far from the starting structure.", "Without a U, the gap in r²SCAN of a compound with moments on an open d shell can be several times too narrow."]}, "run_times": {"this_property": ["HSE06 single point with band energies (16 atoms, 36 k-points, bands at 12 k-points, spin-polarised): 33 s on 16 vCPUs (AMD EPYC).", "r²SCAN single point with independent-particle optics (16 atoms, 180 k-points, 129 bands, k·p interpolation between the k-points, spin-polarised): 70 s on 16 vCPUs (AMD EPYC).", "r²SCAN single point with independent-particle optics (16 atoms, 180 k-points, 1 k-point for the optics, 31 empty bands, spin-polarised): 43 s on 16 vCPUs (AMD EPYC).", "Together these used 39 vCPU-minutes."]}}